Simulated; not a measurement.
{"formula": "Ti2CuZn8", "space_group": "C2/m", "property": "orbital make-up of the electronic states", "method": {"name": "r²SCAN, with Löwdin's projections of the states", "program": "our DFT code", "known_error": "In our tests on 61 crystals, our DFT code and VASP agreed within 0.05 eV on a centre and 1 point on a share nine times in ten, but another choice of orbitals often changes a share by 10 to 60% of itself, and typically moves a centre by 0.1 eV, or by 0.3 for an early metal's d and 0.7 for a metal's p."}, "notes": ["Our DFT code projects the states on free atoms' orbitals, made orthogonal by Löwdin's method, and our own script averages over energy, so counts and shares are approximate.", "A shell's centre is the mean energy of the middle 80% of its filled states, over all its element's atoms, and its marks are the means around their 10% and 90% points. Its count includes its share of the bonds, so a formally empty shell has one too.", "In our tests against measurement (in arXiv:1505.05245 and arXiv:2007.11150), r²SCAN put the d states of Zn and Cd 1.6 to 3.2 eV too high.", "Energies are from the Fermi level, and states are counted down to −12 eV, or −17 for Ti 3d and Zn 3d. A shell may have gaps between its marks, so its centre is a mean and needn't be a level. Weight in a distant band can pull a mark far out, and the centre too.", "Densities of states are of both spins, and are converged to about 5%, except beside narrow peaks and in dips. Those at the Fermi level are averaged over about 0.1 eV, so beside a steep edge they take in its tail.", "The remaining notes are on the crystal's structure and ground state.", "r²SCAN can give a metal moments that are too large, or that the real one lacks, and can choose the wrong order."], "caution": "Some of these results are doubtful; see the notes after them.", "values": {"filled_shells": {"Ti 3d": {"electrons_per_atom": 3.3, "centre_eV": -1.55, "lower_mark_eV": -4.7, "upper_mark_eV": -0.3}, "Cu 3d": {"electrons_per_atom": 9.8, "centre_eV": -3.39, "lower_mark_eV": -4.4, "upper_mark_eV": -2.6}, "Zn 3d": {"electrons_per_atom": 10.0, "centre_eV": -7.7, "lower_mark_eV": -8.3, "upper_mark_eV": -7.2}}, "states_at_the_fermi_level_per_eV_per_atom": 0.33, "mean_states_per_eV_per_atom_in_ranges_from_the_fermi_level": {"−1.5 to 0 eV": 0.46, "−0.3 to 0 eV": 0.4, "0 to 0.3 eV": 0.31, "0 to 1.5 eV": 0.43}, "shares_at_the_fermi_level_percent": {"Ti 3d": 54, "Zn 3d": 2, "Cu 3d": 1, "the rest": 43}, "states_at_the_fermi_level_per_eV_per_atom_of_its_element": {"Ti 3d": 1.0, "Cu 3d": 0.053, "Zn 3d": 0.008}}, "structure": {"cell": {"a": 14.224, "b": 4.015, "c": 5.604, "beta": 100.99}, "sites": [["Ti", "4i", 0.2762, 0, 0.3538], ["Cu", "2a", 0, 0, 0], ["Zn", "4i", 0.0902, 0, 0.4328], ["Zn", "4i", 0.1625, 0, 0.8859], ["Zn", "4i", 0.3556, 0, 0.8426], ["Zn", "4i", 0.4673, 0, 0.268]], "relaxed_in": "r²SCAN", "starting_structure": "a calculated one from the Alexandria database"}, "ground_state": {"method": "r²SCAN", "program": "our DFT code", "energy_above_hull_meV_per_atom": 82, "magnetic_order": "antiferromagnetic"}, "notes_on_the_results": {"notes": ["Within 1.5 eV of the Fermi level the density of states, per eV and atom and averaged over about 0.1 eV, is highest (0.70) at +1.40 eV. Within 1.5 eV of the Fermi level it is lowest (0.30) at +0.20 eV.", "The rest of the states lies in shells that aren't named, such as most elements' outer s, or in no orbital, as between the atoms. At the Fermi level it is so large that the named shells are a poor description. Most metals' empty p shells aren't projected on, so their neighbours' counts and shares take in part of that weight."]}, "run_times": {"this_property": ["Our DFT code, r²SCAN single point with density of states, 2 runs (22 atoms, 324 k-points, 1,734-point k-mesh for the density of states, spin-polarised): 2.4 to 8.5 min each on 16 vCPUs."]}}